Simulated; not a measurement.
{"formula": "NbSbO4", "space_group": "Pna2_1", "property": "relaxed structure and ground state", "method": {"name": "r²SCAN0", "program": "dft", "in_general": "The crystal is relaxed with density functional theory in a plane-wave PAW code, using r²SCAN0, a hybrid of r²SCAN with a quarter of exact exchange, with spin. DFT starts from a learned potential's guess (PET-MAD or PET-OMat) where that lies near the starting structure, and from the starting structure too where the guess goes far. A few collinear magnetic orders are tried wherever a moment survives, and the relaxation keeps the starting symmetry unless such an order lowers it. All this is at 0 K, for perfectly ordered crystals, without zero-point energy, spin–orbit coupling, a Hubbard U or long-range dispersion forces. Here r²SCAN relaxes each crystal first and searches its magnetic orders. r²SCAN0 then relaxes it again on a coarser k-mesh, and its energy is corrected to the usual mesh by the change that r²SCAN shows between the two. In HSE06, where we tested it, that leaves an error of about 2 meV per atom in an insulator, and up to 20 in a metal. Where both functionals give a crystal no moments and a gap of over 0.15 eV, and r²SCAN shows that the coarser mesh displaces its structure, that is corrected in the same way."}, "structure": {"cell": {"a": 5.529, "b": 4.903, "c": 11.851}, "sites": [["Nb", "4a", 0.1056, 0.0135, 0], ["Sb", "4a", 0.0413, 0.45, 0.2525], ["O", "4a", 0.0798, 0.7058, 0.4374], ["O", "4a", 0.1365, 0.2206, 0.5373], ["O", "4a", 0.1482, 0.8328, 0.8357], ["O", "4a", 0.1703, 0.1669, 0.1464]], "relaxed_in": "r²SCAN0", "starting_structure": "a measured one from the Crystallography Open Database", "before_relaxation": {"space_group": "Pna2_1", "cell": {"a": 5.557, "b": 4.932, "c": 11.795}, "sites": [["Nb", "4a", 0.1055, 0.0083, 0], ["Sb", "4a", 0.0255, 0.4484, 0.2516], ["O", "4a", 0.0818, 0.7112, 0.4418], ["O", "4a", 0.1303, 0.2233, 0.5443], ["O", "4a", 0.1529, 0.8324, 0.8397], ["O", "4a", 0.1779, 0.1655, 0.1505]]}}, "values": {"volume_Å3_per_atom": 13.39, "density_g_per_cm3": 5.76, "formation_energy_eV_per_atom": -2.307, "band_gap_eV": 4.77, "least_direct_gap_eV": 4.84, "magnetic_order": "none"}, "measured": ["Measured at an unlisted temperature: a = 5.557 Å, b = 4.932 Å and c = 11.795 Å (Kristallografiya 26, 341, 1981; COD 1530606). The relaxed volume is 0.6% smaller. In the measured cell, the relaxed fractional coordinates put every atom within 0.10 Å of its measured place."], "notes_on_the_results": {"notes": ["Relaxed NbSbO₄: space group Pna2_1, 24 atoms in the primitive cell, 13.39 Å³ per atom, 5.76 g/cm³", "Neighbours: Nb has 6 O at 1.82 to 2.15 Å [NbO₆ octahedron, uneven bonds, angles 77 to 100°]. Sb has 5 O (3 at 2.00 to 2.06 and 2 at 2.47 to 2.53 Å). O1 has 2 Nb at 1.87 and 2.11 Å (130° apart) and 1 Sb at 2.53 Å. O2 has 2 Nb at 1.82 and 2.07 Å (153° apart). O3 has 2 Sb at 2.00 and 2.06 Å and 1 Nb at 2.15 Å. O4 has 1 Nb at 1.92 Å and 2 Sb at 2.00 and 2.47 Å. The shortest Sb–Sb distance is 3.39 Å, Nb–Sb 3.54 Å and Nb–Nb 3.61 Å.", "Formation energy: −2.307 eV per atom, from bcc Nb (space group Im-3m), rhombohedral Sb (space group R-3m) and O₂ molecules.", "Magnetism: no moments.", "r²SCAN had relaxed the crystal to 13.63 Å³ per atom.", "Band gap (r²SCAN0): 4.77 eV, indirect, from Γ to a point near k = (0.13, 0.5, 0.39). The least direct gap is 4.84 eV, at Γ. On this structure r²SCAN's gap is 3.06 eV, and its least direct gap is 3.15 eV. Here k is in the reciprocal axes of the conventional cell."]}, "run_times": {"this_calculation": ["r²SCAN single point, 4 runs (24 atoms): from 10 s (18 k-points) to 33 s (120 k-points) on 4 vCPUs (AMD EPYC), summing to 1.7 min.", "r²SCAN relaxation (24 atoms, 36 k-points, 8 steps): 13 s on 16 vCPUs (Intel Xeon).", "r²SCAN0 relaxation (24 atoms, 18 k-points, 8 steps): 3.0 min on 16 vCPUs (Intel Xeon).", "r²SCAN single point with band energies, 2 runs (24 atoms, 36 k-points): 16 s (bands at 71 k-points) and 26 s (bands at 23 k-points) on 16 vCPUs (AMD EPYC).", "r²SCAN single point with band energies (24 atoms, 36 k-points, bands at 16 k-points): 19 s on 4 vCPUs (AMD EPYC).", "r²SCAN0 single point with band energies (24 atoms, 18 k-points, bands at 1 k-point): 94 s on 16 vCPUs (AMD EPYC).", "Together these used 96 vCPU-minutes."]}}